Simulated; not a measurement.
{"formula": "MgZnIn2F6", "space_group": "Fm-3m", "property": "electric field gradients and quadrupole couplings", "method": {"name": "r²SCAN", "program": "dft", "known_error": "In our tests on 74 crystals, 83 quadrupole couplings of various elements lay typically 10% from the measured ones, and within 25% four times in five, though small ones can be far off."}, "notes": ["The gradients are for atoms at rest. Vzz is the tensor's principal value of largest size.", "Spin–orbit coupling is left out, which can move the gradients at and beside In. In our tests it moved some heavy elements' by next to nothing, and Bi's in Bi₂Se₃ by over half.", "The remaining notes are on the crystal's structure and ground state.", "The gap of a halide in r²SCAN is typically 25 to 35% too narrow, by our tests."], "structure": {"cell": {"a": 8.188}, "sites": [["Mg", "4a", 0, 0, 0], ["Zn", "4b", 0.5, 0.5, 0.5], ["In", "8c", 0.25, 0.25, 0.25], ["F", "24e", 0.2475, 0, 0]], "relaxed_in": "r²SCAN", "starting_structure": "a calculated one from the Alexandria database"}, "values": {"sites": {"Mg": {"Vzz_1e21_V_per_m2": 0.0}, "Zn": {"Vzz_1e21_V_per_m2": 0.0}, "In": {"Vzz_1e21_V_per_m2": 0.0}, "F": {"Vzz_1e21_V_per_m2": 6.77, "asymmetry": 0.0, "Vzz_axis": "along ⟨100⟩ (along its bonds to Mg and Zn)"}}}, "ground_state": {"method": "r²SCAN", "program": "dft", "energy_above_hull_meV_per_atom": 83, "magnetic_order": "none"}, "notes_on_the_results": {"notes": ["Among the atoms of F, Vzz lies along 3 different directions.", "By Löwdin's projections, F's p orbital along the axis of Vzz holds 1.89 electrons, and the two across it 1.92 each on average. These counts move charge from anions to cations, so they compare only between sites with like neighbours, and to about 0.03 electron. In our tests an imbalance of under 0.2 electron followed the gradient poorly."]}, "run_times": {"this_property": ["r²SCAN single point with electric field gradients (10 atoms, 7×7×7 k-mesh): 6 s on 4 vCPUs (AMD EPYC).", "r²SCAN single point (10 atoms, 7×7×7 k-mesh): 6 s on 4 vCPUs (AMD EPYC).", "Together these used 48 vCPU-seconds."]}}